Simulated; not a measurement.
{"film": "amorphous In–Ga–Zn oxide (In:Ga:Zn = 1:3:6)", "defect": "one added H", "series": "Added H atoms in amorphous In–Ga–Zn oxide (In:Ga:Zn = 1:3:6), from site to site", "method": "Plane-wave PAW DFT in our DFT code, at the one k-point (¼, ¼, ¼) and at the film's own fixed lattice. r²SCAN found the structures, with the middle of a smooth cutoff at 330 eV in the searches and then at 540 eV. HSE06, DD-PBE0 and HISS are single points at those structures, at 510 eV. DD-PBE0 has 1/ε∞ = 0.288 of exact exchange, by the film's calculated ε∞, and HISS is a double range-separated hybrid. An even number of electrons was relaxed without spin, and then tested for a lower magnetic state in r²SCAN, but in the hybrids only at saddles with a narrow gap. \"HSE06, relaxed\" is no single point, but has each structure converged again in HSE06. At each charge DFT relaxed starting structures about the site, and for a full shell that stayed there a learned potential proposed more. The lowest form at the site was taken, which needn't be the lowest in the cell. Where hops were searched, it then settled, step by step, into any lower minimum that it reaches with its electrons kept, either over less than 0.2 eV or, if that minimum is no hop away, by a way no higher than its lowest hop. Values are for the settled form unless they say otherwise. H was searched throughout one sphere, of radius 3.5 Å about an O, so its forms lie at different places. At +1 it's a hydroxyl. At −1 it was searched as H⁻ on metal, and separately as a hydroxyl beside two electrons that metals trap within 4.2 Å of the H, and a level takes the lower of those in each method unless it says otherwise. That second search mostly began by drawing two metals together as the O between them made way. It had no learned potential, hops or settling, so how fast its form arises is unknown, and charge 0 wasn't started from it. A hop moves an O or H by over 1.5 Å to another site, or changes what an H is bonded to. It keeps any trapped electrons at every minimum and saddle on its way, and in r²SCAN has a barrier back of at least 0.15 eV. Its barrier is r²SCAN's highest saddle over the start, with no zero-point energy or correction for images. Where it has several, those within 0.1 eV of that one were tested too, and some lower ones, as where its prefactor is large. Its rate adds the waiting time over any of them that lengthens the wait by a quarter or more in some method. An untested one may still be the slowest. A rate is along that one way, and counts no time in any minimum but the start. A hop's end may fall further. A single hop may be undone, so these aren't the activation energies of diffusion. Climbing-image nudged elastic bands (NEBs) ran towards the likeliest neighbouring minima. A saddle was sought at each hump, and any that converged was relaxed down both sides, until saddles, or NEBs with no hump, joined the two ends, or a few rounds had run. The lowest hops found are given, with each sort of end in turn. Rates are from harmonic transition-state theory with quantum modes and no thermal expansion, times Skodje and Truhlar's tunnelling factor for a parabolic barrier. A prefactor is one saddle's rate divided by exp(−barrier/kT), so it includes the zero-point energy, which the barrier leaves out. Every method's rate has r²SCAN's prefactor, in which any other mode within 15 cm⁻¹ of zero counts as 15. The modes are the whole cell's, at the lower cutoff. Structures and charges are r²SCAN's. In, Ga and Zn count as bonded to O within 2.65, 2.35 and 2.5 Å, and to H within 2.45, 2.2 and 2.25. A bond to O is broken or made if it passes that by 0.15 Å on both sides. Coordinates are in Å from the O, the vacant site, the H or the middle of two H.", "film's_making": "The film is modelled by 8 cubic, periodic and stoichiometric cells of 154 atoms, with no surface and no hydrogen of their own. A learned potential cooled each from a melt, at 10 K/ps from 1,900 to 700 K, at no pressure. r²SCAN relaxed the cells to zero pressure, though a cube keeps a shear stress of about 1 GPa, and aged them: it put a vacancy (neutral, and +2) or a proton at each O, or a hydride beside each metal atom, relaxed, undid that and relaxed again, and kept any form that was over 0.04 eV lower with no O–O or metal–metal bond. A wider search can still find lower ones. A sputtered or ALD film isn't made so, and its structure may differ.", "known_errors": "At 34 sites r²SCAN's search was repeated with twice the effort and another seed. Of their 50 lowest barriers, 37 stayed within 0.05 eV. The rest moved by a median of 24%, and three several-fold, mostly as the defect began in another form. At the full cutoff and with opposite finite differences, 12 hops' r²SCAN prefactors moved by 0.08 of a decade (root mean square; 20%), but the harmonic approximation itself wasn't tested. Converged again in cells eight times as large, in r²SCAN at the lower cutoff, 61 barriers moved by 0.10 eV (root mean square; 12% of their mean), and most where the defect rearranges the film widely. Nine more had saddles whose filled level lay over r²SCAN's conduction edge or within 0.3 eV of it, and at least four of those ionised. Even with their electrons kept at the defect, the nine fell by 25% on average (17% in HSE06 at those structures), and two by over 75%. At the same structures, 31 r²SCAN barriers differed in VASP by 0.05 eV (root mean square; 6%). Against the RPA at the same structures, 36 barriers of defects with H were on average 12% lower in r²SCAN, and 7 to 8% in HSE06 and DD-PBE0, while HISS's scattered by 12%. For 24 of bare vacancies, the root mean square difference was 5% in HSE06 and DD-PBE0, 10% in r²SCAN and 14% in HISS. ", "lab_check": "We found no measurement of single hops in a film, or of H⁻'s, so only H⁺'s long-range diffusion was tested. For H⁺ in crystalline In₂O₃, HSE06's diffusivity at 450 °C was 6 times the measured one, within our bar of 30 times, but its activation energy was 44% (0.21 eV) too high, which misses our bar of 25%. In amorphous InGaZnO₄, HSE06's diffusivity (a geometric mean of eight cells) was off from four measured ones by a factor of 12 (from the logarithms' root mean square), within the bar of 30, being about 12 times too low at 100 °C and 19 times too high at 400. Its activation energy was 54% (0.44 eV) over the slope through those four, which misses the bar of 25%, and the other methods' were 46 to 68% over. The search was widened after the first comparison, in which HSE06 had a factor of 14 and 61%. The four are from one study, by way of a later paper's figure, of films rich in H whose ratio we took to be 1:1:1, and don't lie on one line: deuterium's slope up to 200 °C is 0.89 eV, and H's from 300 °C is 1.29. In crystalline ZnO, where we set no bar as measured slopes disagree, HSE06's diffusivity at 300 °C was about 85 times two measured ones, which traps may lower. Models of films' anneals and transistors' drift that were built on like calculations have missed their tests against measurements.", "cell": {"atoms": "In7 Ga21 Zn42 O84", "side_Å": 12.48, "film's_density_g/cm³": 5.44}, "site": "cell 8, site 103, an O that was chosen at random, apart from its cell's others", "charges": [{"charge": "+1", "start": {"hydrogen_is": "a hydroxyl", "hydrogen": [{"nearest_O_Å": 0.979, "next_O_Å": 1.97, "between_those_O_Å": 2.91, "nearest_O's_metals": "Zn at 1.96 Å (4 O), Zn at 2.00 Å (4 O), Zn at 2.21 Å (4 O)", "Bader_charge_e": 0.6}]}, "search": "14 relaxations at neighbouring places, 35 NEBs and 32 saddles", "hops": [{"hop": "the proton moves to another O", "saddles_on_the_way": 2, "H_moves_Å": [1.97], "film's_change": {"furthest_move": "Zn by 1.25 Å", "move_over_0.5_Å": "1 Zn and 1 O", "bonds_broken": "1 Zn–O", "bonds_made": "1 Zn–O"}, "saddle": {"its_unstable_mode_moves_most": "H", "hydrogen": [{"nearest_O_Å": 0.984, "next_O_Å": 2.06, "between_those_O_Å": 2.79, "nearest_O's_metals": "Ga at 1.96 Å (4 O), Zn at 2.02 Å (4 O), In at 2.22 Å (5 O)", "Bader_charge_e": 0.63}], "atoms_within_3.5_Å_of_the_moving_H_xyz": "H 0.00 0.00 0.00; O 0.22 -0.93 0.22; O 1.24 1.64 -0.13; O -1.70 0.93 -0.99; Ga 1.17 -1.52 -1.40; Zn -1.47 -1.87 0.81; Zn -0.47 2.36 -0.84; In 1.25 -1.03 2.19; O 1.70 -0.04 -2.27; O 0.45 0.85 2.69; Ga 0.93 2.22 1.55; Zn -2.87 0.91 0.49; Zn 2.80 1.13 -1.06; O -0.68 3.05 1.15; O -0.65 -1.99 2.63; O -0.02 -2.70 -2.01; O -3.16 -1.07 0.64; O 2.60 -2.18 -0.57", "imaginary_wavenumber_cm⁻¹": 135}, "end": {"hydrogen_is": "a hydroxyl", "hydrogen": [{"nearest_O_Å": 1.011, "next_O_Å": 1.6, "between_those_O_Å": 2.6, "nearest_O's_metals": "Ga at 1.87 Å (4 O), Zn at 2.01 Å (4 O), Zn at 2.16 Å (4 O)", "Bader_charge_e": 0.63}]}, "end_over_the_start_eV": {"r²SCAN": 0.28, "HSE06": 0.27, "DD-PBE0": 0.29, "HISS": 0.32, "HSE06, relaxed": 0.27}, "barrier_eV": {"r²SCAN": 0.49, "HSE06": 0.52, "DD-PBE0": 0.53, "HISS": 0.55, "HSE06, relaxed": 0.52}, "barrier's_range_across_methods": {"eV": 0.06, "percent_of_their_mean": 11}, "repeats": [{"method": "Exact exchange with RPA correlation in our DFT code, on r²SCAN's orbitals, with a screening cutoff of 200 eV and at the same k-point and structures. The program warns of so coarse a mesh, but in one InGaZnO₄ cell a 2×2×2 one moved a level and two barriers by under 0.01 eV (about 1% of a barrier).", "barrier_eV": 0.53}], "zero-point_change_eV": -0.03, "rates": {"100 °C": {"prefactor_THz": 11.0, "log10_of_the_rate_per_second": {"r²SCAN": 6.4, "HSE06": 6.0, "DD-PBE0": 5.8, "HISS": 5.6, "HSE06, relaxed": 5.9}, "range_in_decades": 0.8, "H's_rate_over_D's": 1.2}, "250 °C": {"prefactor_THz": 9.5, "log10_of_the_rate_per_second": {"r²SCAN": 8.2, "HSE06": 8.0, "DD-PBE0": 7.9, "HISS": 7.7, "HSE06, relaxed": 7.9}, "range_in_decades": 0.6, "H's_rate_over_D's": 1.1}, "400 °C": {"prefactor_THz": 9.1, "log10_of_the_rate_per_second": {"r²SCAN": 9.3, "HSE06": 9.1, "DD-PBE0": 9.0, "HISS": 8.8, "HSE06, relaxed": 9.0}, "range_in_decades": 0.4, "H's_rate_over_D's": 1.1}}}, {"hop": "the proton moves to another O", "saddles_on_the_way": 2, "H_moves_Å": [3.8], "film's_change": {"furthest_move": "Zn by 1.10 Å", "move_over_0.5_Å": "1 Zn and 1 O", "bonds_broken": "1 Zn–O", "bonds_made": "1 Ga–O and 1 Zn–O"}, "saddle": {"its_unstable_mode_moves_most": "H", "hydrogen": [{"nearest_O_Å": 1.178, "next_O_Å": 1.27, "between_those_O_Å": 2.37, "nearest_O's_metals": "Ga at 1.90 Å (4 O), Zn at 2.05 Å (5 O), Zn at 2.13 Å (4 O)", "Bader_charge_e": 0.6}], "atoms_within_3.5_Å_of_the_moving_H_xyz": "H 0.00 0.00 0.00; O -0.71 0.56 -0.76; O 0.44 -1.07 0.51; Zn -0.08 -1.34 -1.49; Ga -2.21 0.17 0.34; Zn 2.28 -0.66 0.56; Zn -0.52 -1.49 2.13; O 2.55 0.99 -0.53; O -1.98 1.49 1.59; Zn -0.78 2.00 -2.20; O -1.89 -1.87 -1.64; O 1.61 -1.34 -2.40; Zn 1.65 2.77 -0.28; O -2.63 -1.33 1.37; Zn 2.10 0.82 -2.36; O 0.74 2.95 1.43; O 1.57 0.48 2.98; Ga -1.09 3.04 1.17", "imaginary_wavenumber_cm⁻¹": 901}, "end": {"hydrogen_is": "a hydroxyl", "hydrogen": [{"nearest_O_Å": 0.966, "next_O_Å": 2.32, "between_those_O_Å": 2.51, "nearest_O's_metals": "Zn at 1.99 Å (4 O), Ga at 2.05 Å (5 O), Zn at 2.14 Å (4 O)", "Bader_charge_e": 0.55}]}, "end_over_the_start_eV": {"r²SCAN": 0.37, "HSE06": 0.36, "DD-PBE0": 0.36, "HISS": 0.37, "HSE06, relaxed": 0.36}, "barrier_eV": {"r²SCAN": 0.78, "HSE06": 0.8, "DD-PBE0": 0.82, "HISS": 0.9, "HSE06, relaxed": 0.8}, "barrier's_range_across_methods": {"eV": 0.12, "percent_of_their_mean": 15}, "zero-point_change_eV": -0.13, "other_saddles_that_slow_it": [{"over_r²SCAN's_highest_eV": {"r²SCAN": -0.11, "HSE06": -0.12, "DD-PBE0": -0.15, "HISS": -0.21}, "imaginary_wavenumber_cm⁻¹": 130, "zero-point_change_eV": -0.01, "prefactor_THz": {"100 °C": 7.9, "250 °C": 8.2, "400 °C": 8.4}}], "rates": {"100 °C": {"prefactor_THz": 910.0, "log10_of_the_rate_per_second": {"r²SCAN": 3.8, "HSE06": 3.6, "DD-PBE0": 3.5, "HISS": 2.8, "HSE06, relaxed": 3.6}, "range_in_decades": 1.1, "H's_rate_over_D's": 1.9}, "250 °C": {"prefactor_THz": 270.0, "log10_of_the_rate_per_second": {"r²SCAN": 6.4, "HSE06": 6.3, "DD-PBE0": 6.2, "HISS": 5.7, "HSE06, relaxed": 6.2}, "range_in_decades": 0.7, "H's_rate_over_D's": 1.6}, "400 °C": {"prefactor_THz": 150.0, "log10_of_the_rate_per_second": {"r²SCAN": 7.8, "HSE06": 7.7, "DD-PBE0": 7.6, "HISS": 7.3, "HSE06, relaxed": 7.7}, "range_in_decades": 0.5, "H's_rate_over_D's": 1.5}}, "notes": ["Its rates, and H's over D's (in r²SCAN), count the other saddle given too, while the barrier and the prefactor beside them are those of r²SCAN's highest alone. A height over it is from single points at both saddles, as the search left them, with spin tested only at a narrow gap. Relaxed HSE06 takes HSE06's."]}, {"hop": "the proton moves to another O", "saddles_on_the_way": 2, "H_moves_Å": [1.54], "film's_change": {"furthest_move": "Zn by 1.15 Å", "move_over_0.5_Å": "1 Zn and 2 O", "bonds_broken": "2 Zn–O", "bonds_made": "2 Zn–O"}, "saddle": {"its_unstable_mode_moves_most": "H", "hydrogen": [{"nearest_O_Å": 1.185, "next_O_Å": 1.27, "between_those_O_Å": 2.38, "nearest_O's_metals": "Zn at 1.90 Å (4 O), Zn at 1.99 Å (4 O), Zn at 2.02 Å (4 O)", "Bader_charge_e": 0.61}], "atoms_within_3.5_Å_of_the_moving_H_xyz": "H 0.00 0.00 0.00; O 0.30 1.11 -0.29; O -0.67 -0.83 0.68; Zn -0.83 1.20 1.35; Zn 0.80 -1.69 1.60; Zn -0.19 1.46 -2.21; O 2.48 -0.81 1.16; Zn 1.83 2.21 -0.12; In -2.79 -0.75 0.06; O -2.72 1.36 0.51; O -2.01 0.76 -2.45; Zn -1.17 -3.15 -0.40; O -2.26 -1.99 -1.55; O 2.12 -2.49 -1.18", "imaginary_wavenumber_cm⁻¹": 951}, "end": {"hydrogen_is": "a hydroxyl", "hydrogen": [{"nearest_O_Å": 0.992, "next_O_Å": 1.74, "between_those_O_Å": 2.58, "nearest_O's_metals": "Zn at 2.00 Å (4 O), In at 2.27 Å (5 O), Zn at 2.31 Å (4 O), Zn at 2.42 Å (5 O)", "Bader_charge_e": 0.61}]}, "end_over_the_start_eV": {"r²SCAN": 0.58, "HSE06": 0.59, "DD-PBE0": 0.61, "HISS": 0.69, "HSE06, relaxed": 0.58}, "barrier_eV": {"r²SCAN": 0.82, "HSE06": 0.83, "DD-PBE0": 0.87, "HISS": 1.0, "HSE06, relaxed": 0.82}, "barrier's_range_across_methods": {"eV": 0.18, "percent_of_their_mean": 21}, "zero-point_change_eV": -0.17, "rates": {"100 °C": {"prefactor_THz": 8800.0, "log10_of_the_rate_per_second": {"r²SCAN": 4.9, "HSE06": 4.7, "DD-PBE0": 4.2, "HISS": 2.4, "HSE06, relaxed": 4.9}, "range_in_decades": 2.5, "H's_rate_over_D's": 4.1}, "250 °C": {"prefactor_THz": 2300.0, "log10_of_the_rate_per_second": {"r²SCAN": 7.5, "HSE06": 7.3, "DD-PBE0": 7.0, "HISS": 5.7, "HSE06, relaxed": 7.5}, "range_in_decades": 1.8, "H's_rate_over_D's": 2.8}, "400 °C": {"prefactor_THz": 1200.0, "log10_of_the_rate_per_second": {"r²SCAN": 8.9, "HSE06": 8.8, "DD-PBE0": 8.5, "HISS": 7.6, "HSE06, relaxed": 8.9}, "range_in_decades": 1.4, "H's_rate_over_D's": 2.3}}, "notes": ["Its prefactor is unusually large, as the modes are much softer at the saddle. The harmonic rate may be too high, or another of its saddles may limit it."]}]}, {"charge": "−1", "start": {"hydrogen_is": "H on metal", "hydrogen": [{"nearest_O_Å": 2.248, "its_metals": "Zn at 1.67 Å (3 O), Ga at 1.92 Å (4 O), Zn at 2.11 Å (4 O)", "Bader_charge_e": -0.51}]}, "search": "40 relaxations at neighbouring places, 20 NEBs and 24 saddles", "ionising": "It can give electrons to the conduction band, as it becomes a hydroxyl. In r²SCAN the lowest such way found has its top 1.55 eV over the start. That is only an upper bound, and has no rate, since the band lies well over its true edge at this k-point.", "hops": [{"hop": "H moves among the metals", "saddles_on_the_way": 1, "H_moves_Å": [5.03], "film's_change": {"furthest_move": "Zn by 1.18 Å", "move_over_0.5_Å": "2 Zn", "bonds_broken": "1 Zn–O", "bonds_made": "1 Zn–O"}, "saddle": {"its_unstable_mode_moves_most": "H", "hydrogen": [{"nearest_O_Å": 2.265, "its_metals": "Ga at 1.67 Å (4 O), Zn at 1.98 Å (4 O)", "Bader_charge_e": -0.45}], "atoms_within_3.5_Å_of_the_moving_H_xyz": "H 0.00 0.00 0.00; Ga 0.50 -1.01 -1.22; Zn -0.92 1.03 1.42; O -1.29 -0.06 -1.86; Zn -0.50 1.69 -1.56; O 1.74 -1.60 0.11; O 0.91 0.81 2.13; O -0.30 2.48 0.16; Zn 2.32 -0.17 1.32; Zn -2.80 0.15 -0.69; O -2.67 0.24 1.35; O 1.83 -0.33 -2.37; Ga 0.86 -2.86 1.10; Zn 1.61 2.77 0.31; O -0.09 -2.59 -2.05; O 3.07 1.28 0.03", "imaginary_wavenumber_cm⁻¹": 203}, "end": {"hydrogen_is": "H on metal", "hydrogen": [{"nearest_O_Å": 2.549, "its_metals": "Zn at 1.60 Å (3 O), Ga at 2.13 Å (5 O)", "Bader_charge_e": -0.46}]}, "end_over_the_start_eV": {"r²SCAN": 0.04, "HSE06": 0.13, "DD-PBE0": 0.17, "HISS": 0.25, "HSE06, relaxed": 0.13}, "barrier_eV": {"r²SCAN": 0.95, "HSE06": 1.03, "DD-PBE0": 1.08, "HISS": 1.19, "HSE06, relaxed": 1.04}, "barrier's_range_across_methods": {"eV": 0.24, "percent_of_their_mean": 23}, "repeats": [{"method": "Exact exchange with RPA correlation in our DFT code, on r²SCAN's orbitals, with a screening cutoff of 200 eV and at the same k-point and structures. The program warns of so coarse a mesh, but in one InGaZnO₄ cell a 2×2×2 one moved a level and two barriers by under 0.01 eV (about 1% of a barrier).", "barrier_eV": 1.06}], "zero-point_change_eV": -0.05, "rates": {"100 °C": {"prefactor_THz": 43.0, "log10_of_the_rate_per_second": {"r²SCAN": 0.8, "HSE06": -0.3, "DD-PBE0": -0.9, "HISS": -2.4, "HSE06, relaxed": -0.4}, "range_in_decades": 3.2, "H's_rate_over_D's": 1.3}, "250 °C": {"prefactor_THz": 35.0, "log10_of_the_rate_per_second": {"r²SCAN": 4.4, "HSE06": 3.6, "DD-PBE0": 3.2, "HISS": 2.1, "HSE06, relaxed": 3.5}, "range_in_decades": 2.3, "H's_rate_over_D's": 1.2}, "400 °C": {"prefactor_THz": 33.0, "log10_of_the_rate_per_second": {"r²SCAN": 6.4, "HSE06": 5.8, "DD-PBE0": 5.4, "HISS": 4.6, "HSE06, relaxed": 5.7}, "range_in_decades": 1.8, "H's_rate_over_D's": 1.2}}}, {"hop": "H moves among the metals", "saddles_on_the_way": 1, "H_moves_Å": [3.47], "film's_change": {"furthest_move": "O by 0.62 Å", "move_over_0.5_Å": "2 O", "bonds_broken": "1 Ga–O"}, "saddle": {"its_unstable_mode_moves_most": "H", "hydrogen": [{"nearest_O_Å": 2.277, "its_metals": "Ga at 1.83 Å (4 O), Zn at 2.04 Å (5 O), Ga at 2.09 Å (4 O)", "Bader_charge_e": -0.48}], "atoms_within_3.5_Å_of_the_moving_H_xyz": "H 0.00 0.00 0.00; Ga 0.47 -0.71 1.62; Zn -1.76 -1.02 0.17; Ga -0.10 0.23 -2.07; O -1.31 0.14 1.86; O -0.91 -1.37 -1.63; O 2.20 -0.31 1.00; O 1.70 0.67 -1.73; O -0.05 -2.43 1.20; O 0.16 2.70 0.24; Zn -0.74 1.98 1.72; Zn 2.46 -0.98 -0.84; O -1.16 1.76 -2.22; Zn 1.86 2.45 -0.76; Ga -1.27 2.99 -0.85", "imaginary_wavenumber_cm⁻¹": 92}, "end": {"hydrogen_is": "H on metal", "hydrogen": [{"nearest_O_Å": 2.375, "its_metals": "Ga at 1.68 Å (4 O), Zn at 1.83 Å (5 O)", "Bader_charge_e": -0.47}]}, "end_over_the_start_eV": {"r²SCAN": 0.72, "HSE06": 0.84, "DD-PBE0": 0.89, "HISS": 0.96, "HSE06, relaxed": 0.84}, "barrier_eV": {"r²SCAN": 1.02, "HSE06": 1.11, "DD-PBE0": 1.15, "HISS": 1.23, "HSE06, relaxed": 1.11}, "barrier's_range_across_methods": {"eV": 0.21, "percent_of_their_mean": 18}, "zero-point_change_eV": -0.05, "rates": {"100 °C": {"prefactor_THz": 44.0, "log10_of_the_rate_per_second": {"r²SCAN": -0.2, "HSE06": -1.3, "DD-PBE0": -1.9, "HISS": -3.0, "HSE06, relaxed": -1.4}, "range_in_decades": 2.8, "H's_rate_over_D's": 1.2}, "250 °C": {"prefactor_THz": 34.0, "log10_of_the_rate_per_second": {"r²SCAN": 3.7, "HSE06": 2.9, "DD-PBE0": 2.4, "HISS": 1.7, "HSE06, relaxed": 2.8}, "range_in_decades": 2.0, "H's_rate_over_D's": 1.1}, "400 °C": {"prefactor_THz": 30.0, "log10_of_the_rate_per_second": {"r²SCAN": 5.8, "HSE06": 5.2, "DD-PBE0": 4.8, "HISS": 4.3, "HSE06, relaxed": 5.2}, "range_in_decades": 1.6, "H's_rate_over_D's": 1.1}}}]}], "note_on_the_runs": "A run of rough relaxations has up to four, with the time of all and the steps of the longest.", "run_times": ["rough r²SCAN relaxations of a search, in our DFT code, 15 runs (155 atoms): 88 to 344 s each on 8 vCPUs (AMD EPYC, Intel Xeon).", "rough r²SCAN bands, with their saddles and descents, in our DFT code, 55 runs (155 atoms): 65 to 1,711 s each on 8 vCPUs (AMD EPYC, Intel Xeon).", "r²SCAN saddle search and single point, in our DFT code, 6 runs (155 atoms): 162 to 403 s each on 8 vCPUs (AMD EPYC, Intel Xeon).", "single points in HSE06, DD-PBE0, HISS, with the search for lower states, in our DFT code, 10 runs (155 atoms): 533 to 1,728 s each on 16 vCPUs (AMD EPYC, Intel Xeon).", "HSE06 saddle search and single point, in our DFT code, 5 runs (155 atoms): 407 to 4,826 s each on 16 vCPUs (AMD EPYC, Intel Xeon).", "r²SCAN relaxation and single point, in our DFT code, 5 runs (155 atoms): 132 to 351 s each on 8 vCPUs (AMD EPYC, Intel Xeon).", "HSE06 relaxation and single point, in our DFT code, 4 runs (155 atoms): 697 to 1,666 s each on 16 vCPUs (AMD EPYC, Intel Xeon).", "the whole cell's rough r²SCAN force constants, by finite differences, in our DFT code, 7 runs (155 atoms): 8,357 to 21,032 s each on 4 vCPUs (AMD EPYC, Intel Xeon).", "HSE06 relaxation and single point, in our DFT code (155 atoms): 25 s on one H100.", "single point with r²SCAN, then the RPA, in our DFT code, 4 runs (155 atoms): 74 to 80 s each on one H100.", "the whole cell's rough r²SCAN force constants, by finite differences, in our DFT code (155 atoms): 152 s on one H100.", "single points in r²SCAN, HSE06, DD-PBE0, HISS, with the search for lower states, in our DFT code, 2 runs (155 atoms): 41 to 46 s each on one H100."]}